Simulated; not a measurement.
{"formula": "Fe2SbSe3", "space_group": "Pm", "property": "magnetic moments under pressure", "method": {"name": "r²SCAN, from cells of slightly less and more volume with the shape and atoms relaxed, at 0 K", "program": "dft", "known_error": "In our tests of r²SCAN on three strongly magnetic metals, the net moment's fall with pressure was within 12% of the measured one in two of them, but three times too small in YFe₂, and in 29 crystals whose d ln m/d ln V was 1 or more, another meta-GGA found no magnetic order in half, and typically differed by a factor of two in the rest."}, "notes": ["The values leave out spin–orbit coupling.", "The remaining notes are on the crystal's structure and ground state.", "A non-collinear magnetic order, of which none was calculated, may be lower.", "Without a U, r²SCAN can turn an insulating sulfide or selenide with moments into a metal, as r²SCAN did GaV₄S₈ in our tests, though most such metals had no gap in HSE06 either.", "r²SCAN can give a metal moments that are too large, or that the real one lacks, and can choose the wrong order."], "structure": {"cell": {"a": 5.356, "b": 3.63, "c": 6.289, "beta": 95.91}, "sites": [["Fe", "1a", 0, 0, 0], ["Fe", "1b", 0.472, 0.5, 0.5227], ["Sb", "1a", 0.7888, 0, 0.3729], ["Se", "1a", 0.198, 0, 0.6468], ["Se", "1b", 0.267, 0.5, 0.1609], ["Se", "1b", 0.713, 0.5, 0.8631]], "relaxed_in": "r²SCAN", "starting_structure": "a calculated one from the Open Quantum Materials Database"}, "values": {"log_moment_slope_with_log_volume": 1.31, "hydrostatic_bulk_modulus_GPa": 50.5}, "ground_state": {"method": "r²SCAN", "program": "dft", "energy_above_hull_meV_per_atom": 157, "magnetic_order": "antiferromagnetic"}, "notes_on_the_results": {"notes": ["With 2% less and more volume (steps of 0.02 in ln V), and the shape and atoms relaxed, in the same magnetic order, the pressure changes by +1.03 and −0.99 GPa, which is a bulk modulus of 50.5 GPa. Each 1% of volume changes a by 0.36%, b by 0.32% and c by 0.35%, and the angles too.", "The integral of the spin density's size, which is 1.13 μB per atom, changes by −2.78% when squeezed and by +2.45% when stretched, so d ln m/d ln V is 1.31."]}, "run_times": {"this_property": ["r²SCAN relaxation in a fixed cell, 7 runs (12 atoms, 378 k-points, spin-polarised): from 50 s (2 steps) to 1.9 min (4 steps) on 16 vCPUs, summing to 9.2 min."]}}